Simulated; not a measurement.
{"formula": "Sr3PbH2", "space_group": "Cmcm", "property": "Bader charges", "method": {"name": "r²SCAN+rVV10, with Bader's analysis of the density", "program": "our DFT code", "known_error": "In our tests on over 100 crystals, our DFT code's and VASP's mean charges of an element differed by 0.01 e in the median, and by about 0.3 e at most, in perchlorates, where our DFT code's match a calculation with all the electrons."}, "notes": ["A Bader charge is not an oxidation state: in a salt it's usually smaller, and in an alloy it also counts how the atoms share the space.", "Our own script averages the atoms' charges, and gives any maximum of the density on a bond between two like atoms of a non-metal or metalloid to those atoms.", "The values leave out spin–orbit coupling.", "The remaining notes are on the crystal's structure and ground state.", "The ground state's two gaps alone don't show whether spin–orbit coupling has inverted the bands.", "Without spin–orbit coupling, the gap in r²SCAN+rVV10 of a compound of Pb, Bi or Po can be far wider than the real one, as it is in PbTe and Bi₂Te₃.", "With spin–orbit coupling a gap in r²SCAN+rVV10 is usually too narrow, unless the bands are inverted, so it needn't be nearer the real one than the gap without."], "values": {"mean_charges_e": {"Sr": 1.35, "Pb": -2.46, "H": -0.79}, "mean_basin_volumes_Å3": {"Sr": 22.6, "Pb": 69.3, "H": 12.6}}, "structure": {"cell": {"a": 9.504, "b": 12.29, "c": 5.551}, "sites": [["Sr", "4c", 0, 0.1097, 0.25], ["Sr", "8g", 0.2018, 0.3866, 0.25], ["Pb", "4c", 0, 0.6961, 0.25], ["H", "8e", 0.1524, 0, 0]], "relaxed_in": "r²SCAN+rVV10", "starting_structure": "a calculated one, made by putting other elements into a structure from the Materials Project or the Crystallography Open Database and relaxing it with the learned potential PET-OMat"}, "ground_state": {"method": "r²SCAN+rVV10", "program": "our DFT code", "energy_above_hull_meV_per_atom": 0, "magnetic_order": "none"}, "run_times": {"this_property": ["Our DFT code, r²SCAN+rVV10 single point with Bader charges (12 atoms, 120 k-points): 31 s on 4 vCPUs (Intel Xeon)."]}}